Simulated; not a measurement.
{"formula": "Cs2Te2O5", "space_group": "Pbca", "property": "effective masses", "method": {"name": "r²SCAN without spin–orbit coupling or phonons, as the bare bands' conductivity masses, averaged over each edge's carriers at 300 K", "program": "The DFT code and BoltzTraP2 26.3.1", "known_error": "In our tests against HSE06 with spin–orbit coupling, r²SCAN's mean masses were 8% off for the electrons of 12 semiconductors and 13% off for the holes of nine, which were mostly too light."}, "notes": ["A carrier's mass is the harmonic mean over directions.", "The distance to the next band is the least at one k-point, among the states within 0.1 eV of the edge.", "Spin–orbit coupling on its heavy atoms can change the masses markedly.", "The remaining notes are on the crystal's structure and ground state.", "The gap in r²SCAN is typically 20 to 30% too narrow, by our tests.", "With spin–orbit coupling a gap in r²SCAN is usually too narrow, so it needn't be nearer the real one than the gap without."], "caution": "The crystal's structure or ground state is in some doubt; see the notes after the results.", "structure": {"cell": {"a": 10.828, "b": 12.108, "c": 12.102}, "sites": [["Cs", "8c", 0.2153, 0.0044, 0.0047], ["Cs", "8c", 0.2485, 0.2473, 0.7528], ["Te", "8c", 0.0003, 0.2386, 0.4904], ["Te", "8c", 0.0041, 0.012, 0.2614], ["O", "8c", 0.0122, 0.6499, 0.6133], ["O", "8c", 0.0138, 0.6153, 0.3501], ["O", "8c", 0.0292, 0.611, 0.1109], ["O", "8c", 0.1685, 0.2289, 0.5063], ["O", "8c", 0.1727, 0.0016, 0.2713]], "relaxed_in": "r²SCAN", "starting_structure": "a calculated one from the Materials Project"}, "values": {"electron_mass_mₑ": 0.67, "electron_masses_by_direction_mₑ": {"along b": 0.48, "along c": 0.49, "along a": 2.8}, "electron_density_of_states_mass_mₑ": 1.8, "effective_density_of_conduction_states_at_300_K_per_cm3": 6.2e+19, "conduction_bottom_at": "Γ", "distance_to_the_next_conduction_band_eV": 0.0, "hole_mass_mₑ": 1.1, "hole_masses_by_direction_mₑ": {"along b": 0.81, "along c": 0.86, "along a": 3.2}, "hole_density_of_states_mass_mₑ": 1.2, "effective_density_of_valence_states_at_300_K_per_cm3": 3.3e+19, "valence_top_at": "Γ", "distance_to_the_next_valence_band_eV": 0.0}, "ground_state": {"method": "r²SCAN", "program": "dft", "energy_above_hull_meV_per_atom": 0, "magnetic_order": "none"}, "notes_on_the_results": {"notes": ["Two bands meet at the conduction bottom, to within 5 meV.", "The remaining notes are on the crystal's structure and ground state.", "The ground state's band edges weren't searched for again with spin–orbit coupling, so its gap with that may be too wide."]}, "run_times": {"this_property": ["r²SCAN single point with band energies, 6 runs (72 atoms, 8 k-points): from 15 s (bands at 12 k-points) to 13 min (bands at 320 k-points) on 16 vCPUs, summing to 32 min.", "BoltzTraP2, band interpolation and Boltzmann transport (72 atoms, 12 bands, 566 irreducible k-points): 4 s on 4 vCPUs (AMD EPYC).", "Together these used 8.5 vCPU-hours."]}}